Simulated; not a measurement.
{"formula": "VIrB3", "space_group": "Cmcm", "property": "electric field gradients and quadrupole couplings", "method": {"name": "r²SCAN", "program": "dft", "known_error": "These runs use's own PAW data, which differ from the ground state's."}, "notes": ["The gradients are for atoms at rest. Vzz is the tensor's principal value of largest size. A coupling is the size of eQVzz/h, for the isotope's tabulated quadrupole moment Q (Stone, IAEA, INDC(NDS)-0833, 2021). A site's number counts its element's sites in the structure's order.", "Spin–orbit coupling is left out, which can move the gradients at and beside Ir. In our tests it moved some heavy elements' by next to nothing, and Bi's in Bi₂Se₃ by over half."], "caution": "Some of these results are doubtful; see the notes after them.", "values": {"sites": {"V": {"Vzz_1e21_V_per_m2": 1.6, "asymmetry": 0.24, "isotope": "51V", "quadrupole_coupling_size_MHz": 2.01, "highest_NQR_line_MHz": 0.429}, "Ir": {"Vzz_1e21_V_per_m2": -4.74, "asymmetry": 0.52, "Vzz_axis": "along b (towards a neighbouring B)", "isotope": "191Ir", "quadrupole_coupling_size_MHz": 93.5, "highest_NQR_line_MHz": 48.8}, "B1": {"Vzz_1e21_V_per_m2": 0.32, "asymmetry": 0.97, "isotope": "11B", "quadrupole_coupling_size_MHz": 0.311, "highest_NQR_line_MHz": 0.178}, "B2": {"Vzz_1e21_V_per_m2": 0.4, "asymmetry": 0.79, "isotope": "11B", "quadrupole_coupling_size_MHz": 0.397, "highest_NQR_line_MHz": 0.218}, "B3": {"Vzz_1e21_V_per_m2": -0.09, "asymmetry": 0.72, "isotope": "11B", "quadrupole_coupling_size_MHz": 0.09, "highest_NQR_line_MHz": 0.049}}}, "structure": {"cell": {"a": 3.179, "b": 17.961, "c": 3.088}, "sites": [["V", "4c", 0, 0.071, 0.25], ["Ir", "4c", 0, 0.7998, 0.25], ["B", "4c", 0, 0.3807, 0.25], ["B", "4c", 0, 0.4766, 0.25], ["B", "4c", 0, 0.6742, 0.25]], "relaxed_in": "r²SCAN", "starting_structure": "a guess, made by putting other elements into another crystal's structure, and relaxing or resizing it with learned potentials"}, "ground_state": {"method": "r²SCAN", "program": "dft", "energy_above_hull_meV_per_atom": 102, "magnetic_order": "none"}, "notes_on_the_results": {"notes": ["By Löwdin's projections in the DFT code, Ir's d orbitals hold 7.85 electrons, and dxy + dx²−y² − (dxz + dyz)/2 − dz² is +0.11, with z along the axis of Vzz. These counts move charge from anions to cations, so they compare only between sites with like neighbours, and to about 0.03 electron. A positive imbalance makes Vzz more positive, but uneven p orbitals, which aren't counted, often outweigh it.", "The gradient at Ir is less sure than the known error says.", "At V, B1, B2 and B3, a coarser mesh of k-points may change the gradient by up to a quarter, or by 0.04 × 10²¹ V/m² where it is small.", "Where the asymmetry is near 1, Vzz's sign and axis say little."]}, "run_times": {"this_property": ["r²SCAN single point with electric field gradients (10 atoms, 4,680 k-points): 1.7 min on 4 vCPUs (Intel Xeon).", "r²SCAN single point with electric field gradients on a coarser k-mesh as a check (10 atoms, 2,080 k-points): 26 s on 4 vCPUs (Intel Xeon).", "r²SCAN single point (10 atoms, 1,056 k-points): 19 s on 4 vCPUs (AMD EPYC).", "Together these used 9.7 vCPU-minutes."]}}